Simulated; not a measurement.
{"formula": "C32H16GeI4N8", "space_group": "P-1", "property": "relaxed structure and formation energy", "method": {"name": "r²SCAN+rVV10", "program": "dft", "known_error": "On molecular and organic crystals with hydrogen in our tests, none with a Hubbard U, it put 14 formation energies 0.1 eV per atom below their measured enthalpies, and made volumes 5% too small, on average. Its competing phases and elements may have used any of our builds. Put on one zero, their energies agreed within 0.13 meV per atom in nine of ten, but about one magnetic run in fifty ended in another state."}, "notes": ["The values with spin–orbit coupling rest on a further run, with no atom moved. All the others leave it out.", "The hull is built from a list of measured and predicted phases of these elements, in the same method. Most of those were relaxed by a learned potential and then loosely by DFT, which in a few left the potential's cell as it was.", "The formation energy leaves out zero-point energy, which matters with so much hydrogen.", "The cohesive energy is relative to free atoms, and not to free molecules.", "An organic compound can lie far above the hull and still keep, since its bonds change only over high barriers.", "The groups are judged by their atoms' distances, and leave out bonds to metals.", "A label such as C1 counts that element's sites, in the structure's order.", "Our list of phases has no other structure of this formula, so none was compared."], "caution": "Some of these results are doubtful; see the notes after them.", "values": {"formation_energy_eV_per_atom": 0.035, "energy_above_hull_meV_per_atom": 242, "cohesive_energy_eV_per_atom": 5.41, "band_gap_eV": 1.16, "gap_is_direct": true, "least_direct_gap_eV": 1.16, "density_g_per_cm3": 2.4, "volume_Å3_per_atom": 12.37, "magnetic_order": "none", "formation_energy_with_spin_orbit_eV_per_atom": 0.036, "band_gap_with_spin_orbit_eV": 1.15, "least_direct_gap_with_spin_orbit_eV": 1.15, "covalent_groups_of_non_metals_per_formula_unit": {"C32H16N8": 1, "I2": 1}, "dimensions_of_bonding": 0, "is_polar": false, "nearest_neighbours_Å": {"C–H": 1.08, "C–N": 1.31, "C–C": 1.39, "Ge–N": 1.95, "Ge–I": 2.76, "I–I": 2.8}, "neighbours": {"Ge": "4 N at 1.95 Å and 2 I at 2.76 Å [GeN₄I₂ octahedron]", "C1, C5, C11 and C12": "3 C at 1.39 to 1.44 Å", "C2, C3, C7, C8, C13, C14, C15 and C16": "1 H at 1.08 Å and 2 C at 1.39 to 1.40 Å (C–C–C 117 to 121°)", "C4, C6, C9 and C10": "2 N at 1.31 to 1.38 Å and 1 C at 1.44 Å", "N1 and N2": "2 C at 1.38 Å (109° apart) and 1 Ge at 1.95 Å", "N3 and N4": "2 C at 1.31 Å (123° apart)", "H1, H2, H3, H4, H5, H6, H7 and H8": "1 C at 1.08 Å", "I1": "1 Ge at 2.76 Å", "I2": "1 I at 2.80 Å"}, "shortest_distances_of_other_pairs_Å": {"Ge–C": 2.97}, "lowest_mixture_of_other_formulas": [{"formula": "C", "share_of_atoms": 0.525}, {"formula": "NH4I", "space_group": "P4/nmm", "share_of_atoms": 0.393, "formation_energy_eV_per_atom": -0.499, "structure_is_from": "the Materials Project"}, {"formula": "N2", "space_group": "P4_2/mnm", "share_of_atoms": 0.044, "formation_energy_eV_per_atom": -0.047, "structure_is_from": "the Materials Project"}, {"formula": "Ge3N4", "space_group": "P6_3/m", "share_of_atoms": 0.038, "formation_energy_eV_per_atom": -0.226, "structure_is_from": "the Materials Project"}], "energy_above_that_mixture_meV_per_atom": 242}, "structure": {"cell": {"a": 7.504, "b": 8.564, "c": 12.369, "alpha": 80.88, "beta": 75.36, "gamma": 81.63}, "sites": [["Ge", "1a", 0, 0, 0], ["C", "2i", 0.0117, 0.1702, 0.2974], ["C", "2i", 0.0362, 0.7055, 0.5381], ["C", "2i", 0.0397, 0.1646, 0.4047], ["C", "2i", 0.0597, 0.0537, 0.2196], ["C", "2i", 0.0822, 0.6959, 0.7532], ["C", "2i", 0.0891, 0.7312, 0.8621], ["C", "2i", 0.1316, 0.5716, 0.5883], ["C", "2i", 0.1533, 0.5634, 0.6974], ["C", "2i", 0.1788, 0.8025, 0.1724], ["C", "2i", 0.1852, 0.6697, 0.0286], ["C", "2i", 0.2664, 0.6442, 0.1971], ["C", "2i", 0.2689, 0.561, 0.1077], ["C", "2i", 0.3386, 0.5717, 0.2881], ["C", "2i", 0.3418, 0.4025, 0.1068], ["C", "2i", 0.4084, 0.4124, 0.2881], ["C", "2i", 0.41, 0.3292, 0.1988], ["N", "2i", 0.0037, 0.8836, 0.8756], ["N", "2i", 0.1333, 0.8148, 0.0696], ["N", "2i", 0.1452, 0.9112, 0.2412], ["N", "2i", 0.1671, 0.6316, 0.9334], ["H", "2i", 0.0219, 0.7082, 0.4527], ["H", "2i", 0.1174, 0.0627, 0.4417], ["H", "2i", 0.1889, 0.4722, 0.5409], ["H", "2i", 0.2246, 0.4596, 0.7372], ["H", "2i", 0.3403, 0.638, 0.3555], ["H", "2i", 0.3438, 0.3391, 0.0372], ["H", "2i", 0.4659, 0.205, 0.202], ["H", "2i", 0.4638, 0.35, 0.358], ["I", "2i", 0.3291, 0.114, 0.881], ["I", "2i", 0.4362, 0.0466, 0.6077]], "relaxed_in": "r²SCAN+rVV10", "before_relaxation": {"source": "a measured one from the Crystallography Open Database", "space_group": "P-1", "cell": {"a": 7.716, "b": 8.597, "c": 12.54, "alpha": 80.19, "beta": 74.83, "gamma": 81.74}, "sites": [["Ge", "1a", 0, 0, 0], ["C", "2i", 0.0073, 0.1719, 0.2911], ["C", "2i", 0.0303, 0.7076, 0.5489], ["C", "2i", 0.0349, 0.1654, 0.3983], ["C", "2i", 0.0565, 0.0534, 0.2166], ["C", "2i", 0.0819, 0.6988, 0.7574], ["C", "2i", 0.0905, 0.7327, 0.8657], ["C", "2i", 0.1271, 0.5716, 0.5984], ["C", "2i", 0.1505, 0.5617, 0.7044], ["C", "2i", 0.175, 0.8029, 0.1711], ["C", "2i", 0.1837, 0.6748, 0.0296], ["C", "2i", 0.2593, 0.6485, 0.195], ["C", "2i", 0.2641, 0.565, 0.1085], ["C", "2i", 0.3362, 0.5758, 0.2854], ["C", "2i", 0.342, 0.4071, 0.1071], ["C", "2i", 0.4053, 0.4195, 0.2824], ["C", "2i", 0.4066, 0.3369, 0.1976], ["N", "2i", 0.0077, 0.8846, 0.8777], ["N", "2i", 0.1283, 0.8148, 0.0702], ["N", "2i", 0.1379, 0.9121, 0.239], ["N", "2i", 0.166, 0.6339, 0.9352], ["H", "2i", 0.0124, 0.7078, 0.4783], ["H", "2i", 0.0959, 0.0766, 0.4312], ["H", "2i", 0.1752, 0.4878, 0.5578], ["H", "2i", 0.2072, 0.4717, 0.7389], ["H", "2i", 0.3394, 0.6305, 0.3426], ["H", "2i", 0.3493, 0.3528, 0.0477], ["H", "2i", 0.4525, 0.2305, 0.2017], ["H", "2i", 0.4537, 0.3669, 0.341], ["I", "2i", 0.324, 0.1129, 0.8834], ["I", "2i", 0.438, 0.0449, 0.6055]]}}, "measured": ["Measured at an unlisted temperature: a = 7.716 Å, b = 8.597 Å, c = 12.540 Å, α = 80.19°, β = 74.83° and γ = 81.74° (Acta Crystallographica C, 1999; COD 2008301). The relaxed volume is 4.1% smaller. In the measured cell, the relaxed fractional coordinates put every atom but H within 0.14 Å of its measured place, and every H within 0.31 Å. A measured place of H is often rough, above all where it was found with X-rays, which hardly see H and put it too near the atom that it is bonded to. One C atom's nearest C in the measured crystal lies at 1.41 Å, and in the relaxed one those two lie 1.44 Å apart. Either the calculation or the measurement may be at fault, since published coordinates are often much less sure than the cell."], "notes_on_the_results": {"notes": ["DFT reaches this structure both by itself and after a learned potential has taken the relaxation's first steps. No distortion of lower symmetry was looked for, except any that an order of spins or orbitals brings, so the crystal may be unstable against one.", "The strongest bonds, judged by their lengths, form separate GeC₃₂N₈H₁₆I₂ and I₂ groups, and the shortest contact between those is H–H at 2.26 Å. That joins two of one kind of part, and not parts of different kinds. Between atoms other than H it is C–N at 3.22 Å.", "The formation energy is relative to diamond Ge, graphite, N₂ molecules, H₂ molecules and solid I₂.", "No moments survive from a start with parallel spins.", "The band gap is direct, at the zone-boundary point k = (0.5, 0.5, 0). The valence bands are as high at the zone-boundary point k = (0, 0.5, 0.5), to within 0.01 eV. Here k is in the reciprocal axes of the conventional cell.", "In our tests on crystals of molecules, so narrow a gap in r²SCAN+rVV10 was typically 25 to 40% narrower than HSE06's, which may itself be too narrow."]}, "run_times": {"relaxation_and_ground_state": ["The learned potential PET-MAD, first guess at the structure, which DFT may not use (61 atoms): 44 s on 4 vCPUs (AMD EPYC).", "r²SCAN+rVV10 single point, 3 runs (61 atoms): from 16 s (12 k-points) to 41 s (18 k-points, spin-polarised) on 16 vCPUs (Intel Xeon), summing to 85 s.", "r²SCAN+rVV10 relaxation, 4 runs (61 atoms): from 15 s (18 k-points, 2 steps) to 64 s (12 k-points, 10 steps) on 16 vCPUs, summing to 3.0 min.", "r²SCAN+rVV10 single point with band energies, 2 runs (61 atoms, 18 k-points): 40 s (bands at 57 k-points) and 95 s (bands at 87 k-points) on 16 vCPUs (Intel Xeon).", "r²SCAN+rVV10+SOC single point with band energies (61 atoms, 12 k-points, bands at 12 k-points): 46 s on 16 vCPUs (Intel Xeon).", "Together these used 2.0 vCPU-hours."]}}